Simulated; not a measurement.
{"formula": "SrIrF5", "space_group": "C2/c", "property": "spin–orbit splittings at the band edges", "method": {"name": "r²SCAN with spin–orbit coupling", "program": "dft", "known_error": "In our tests on 11 semiconductors with no atom heavier than tellurium, r²SCAN's split-off energies were typically 5% under the measured ones (in Carrier and Wei, arXiv:cond-mat/0403409), while its gaps are usually too narrow, and its spin splittings have had only one test against measurement (Sakano et al., arXiv:1205.3005)."}, "notes": ["The bands, and so the gap, were made self-consistent with spin–orbit coupling, with no atom moved.", "The crystal has an inversion, which with time reversal keeps every level twofold, so no band's spins are split.", "Coordinates of k are in the reciprocal axes of the conventional cell.", "The remaining notes are on the crystal's structure and ground state.", "In our tests on compounds of Rh, Ir, Pd, Pt or Au with oxygen or a halogen, the gap in r²SCAN was typically 30 to 50% narrower than HSE06's, which may itself be too wide.", "With spin–orbit coupling a gap in r²SCAN is usually too narrow, so it needn't be nearer the real one than the gap without."], "values": {"r²SCAN_gap_without_the_coupling_eV": 1.33, "r²SCAN_gap_with_the_coupling_eV": 1.2, "valence_top_at": "zone-boundary point k = (1, 0, 0)", "conduction_bottom_at": "zone-boundary point k = (1, 0, 0)", "valence_spin_splitting_meV": 0, "valence_spin_splitting_coefficient_α_eV_Å": 0, "conduction_spin_splitting_meV": 0, "conduction_spin_splitting_coefficient_α_eV_Å": 0}, "structure": {"cell": {"a": 9.494, "b": 6.921, "c": 7.804, "beta": 114.22}, "sites": [["Sr", "4e", 0, 0.4585, 0.25], ["Ir", "4a", 0, 0, 0], ["F", "4e", 0, 0.0863, 0.25], ["F", "8f", 0.0105, 0.2886, 0.9721], ["F", "8f", 0.229, 0.0237, 0.6176]], "relaxed_in": "r²SCAN", "starting_structure": "a calculated one from the Alexandria database"}, "ground_state": {"method": "r²SCAN", "program": "dft", "energy_above_hull_meV_per_atom": 94, "magnetic_order": "none"}, "notes_on_the_results": {"notes": ["Without the coupling, the valence edge at the zone-boundary point k = (1, 0, 0) has three levels within 154 meV. With it, the second pair of levels there lies 257 meV lower than the first, and the third 639 meV lower. The closest fit to one threefold level has a split-off energy of 494 meV. That doesn't count as a value, since the fit misses one of the levels by 74 meV.", "Without the coupling, the conduction edge isn't a threefold level that lies clear of the other bands, so it gets no split-off energy."]}, "run_times": {"this_property": ["r²SCAN+SOC single point with band energies (14 atoms, 45 k-points, with a search for the band edges over many further k-points): 13 s on 16 vCPUs (AMD EPYC)."]}}